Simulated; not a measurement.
{"formula": "Na3Bi2NpSe6", "space_group": "C2/m", "property": "magnetic ground state among collinear orders", "method": {"name": "r²SCAN+rVV10", "program": "dft", "known_error": "On compounds of Ce, Yb and the actinides in our tests, it told rightly whether a magnet has a net moment or is an antiferromagnet in 29 of 41, and gave moments to 30 of 43 that have no magnetic order."}, "notes": ["The moments are spins alone, and a site's is that within a sphere whose radius is about 0.4 of its atom's shortest bond.", "The values with spin–orbit coupling rest on a further run, with no atom moved and the spins started along c. All the others leave it out. A small change in an actinide's spin doesn't show that the coupling matters little.", "A partly filled 5f shell has several states in r²SCAN, and a calculation can end in one that is up to 0.1 eV per atom above the lowest, with another gap and another ranking of the magnetic orders.", "The moments on neptunium are the spins alone, without the orbital moment, which opposes the spin and is usually as large or larger. The real moments on neptunium, and their order, may be quite different, or they may vanish.", "r²SCAN puts the filled 5f levels of neptunium too high and the empty ones too low, so the real gap may be much wider than r²SCAN's.", "The ground state's band edges weren't searched for again with spin–orbit coupling, so its gap with that may be too wide. The ground state's two gaps alone don't show whether spin–orbit coupling has inverted the bands.", "With spin–orbit coupling a gap in r²SCAN+rVV10 is usually too narrow, unless the bands are inverted, so it needn't be nearer the real one than the gap without."], "caution": "Some of these results are doubtful; see the notes after them.", "structure": {"cell": {"a": 7.263, "b": 12.581, "c": 7.364, "beta": 109.16}, "sites": [["Na", "2a", 0, 0, 0], ["Na", "4g", 0, 0.3297, 0], ["Bi", "4h", 0, 0.1663, 0.5], ["Np", "2d", 0, 0.5, 0.5], ["Se", "4i", 0.2477, 0, 0.7431], ["Se", "8j", 0.2469, 0.3333, 0.7413]], "relaxed_in": "r²SCAN+rVV10", "starting_structure": "a calculated one from the Alexandria database"}, "values": {"magnetic_order": "antiferromagnetic", "kind_of_order_is_decided_in_this_method": false, "net_moment_μB_per_formula_unit": 0.0, "site_moments_μB": {"Np": [3.74, -3.74]}, "with_spin_orbit": {"sizes_of_spin_moments_μB": {"Np": 3.58}}, "without_it_on_the_same_k_points": {"sizes_of_spin_moments_μB": {"Np": 3.74}}, "list_of_orders_from_another_structure_or_filling": [{"order": "the ground state's order (spins opposed in 2/3 of the Np–Np pairs at 7.26 Å and all at 7.36 Å)", "energy_meV_per_magnetic_atom": -208}, {"order": "spins opposed in none of the Np–Np pairs at 7.26 Å and all at 7.36 Å", "energy_meV_per_magnetic_atom": -207}, {"order": "spins opposed in 2/3 of the Np–Np pairs at 7.26 Å and none at 7.36 Å", "energy_meV_per_magnetic_atom": -1.2}, {"order": "parallel spins", "energy_meV_per_magnetic_atom": 0}]}, "ground_state": {"method": "r²SCAN+rVV10", "program": "dft", "energy_above_hull_meV_per_atom": 0}, "notes_on_the_results": {"notes": ["By their coarse meshes of k-points, the list's energies can be several meV off.", "The runs in the list of orders had another structure, spin state or filling of the orbitals than the ground state, so their energies don't measure the coupling of its spins.", "Spins are opposed in 2/3 of the Np–Np pairs at 7.26 Å and in all at 7.36 Å. With its spins parallel, the net moment is 4.00 μB per formula unit, which counts the spin outside the spheres too.", "This is the lowest state found from six collinear starts. The list's distances and energies, per Np, are from rougher runs with fewer k-points, on the structure relaxed from parallel spins. With the full k-points, and relaxed only where that promised a gain, this state lies 208 meV per Np below parallel spins. Relaxing this order promised next to no gain, so its structure is the one to which the parallel start relaxed. The list leaves out further states, from −1.3 up.", "Its orders lie further apart than couplings of spins could put them, mostly by their fillings of the 5f orbitals, so the order is in doubt."]}}